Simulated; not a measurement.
{"layers_of": "CH3O", "formula": "CH3O", "series": "Only the coverage changes.", "face": "η₂-CuAl(001)", "about": "Part of a network of reactions for the thermal atomic layer deposition of CuAl on itself. The slab was cut from the crystal at rev-vdW-DF2's lattice (a = 12.064, b = 4.085, c = 6.914 Å), and is 11.3 Å thick, with its lowest 70% of atoms held and Al and Cu outermost. That cell is monoclinic, with β = 124.9°. In rev-vdW-DF2 it had the lowest surface energy of 43 endings of 6 low-index faces that aren't polar, each in its smallest cell, at chemical potentials midway between those of the film's equilibria with its two neighbouring solids. In rev-vdW-DF2's tests of this slab with Cl, CO and an adatom, a finer k-mesh than the energies' moved an energy of adsorption by up to 0.02 eV (1.6%), a wider cell (where the site was the same) by 0.01 eV (1.1%), and more held layers by 0.05 eV (3.6%), where the percentages are of those energies' mean size. The film is taken to be this form of the crystal, though it may grow in another, or be amorphous.", "method": "Plane-wave PAW DFT in our DFT code. rev-vdW-DF2 made the structures and vibrations, from starts that learned potentials proposed, and r²SCAN+rVV10, optB88-vdW and RPBE are single points on those structures. optB88-vdW is close kin to rev-vdW-DF2, so their agreement shows little. RPBE has no dispersion, so it binds large fragments too weakly, to the slab and to each other. A star marks what is adsorbed. Energies are electronic, with no zero-point energy unless they say so. PET-MAD ran with D3 dispersion. The slab is Al60Cu55, with its lowest 80 atoms held, in a cell of 1.23 nm² by 30 Å, with a dipole correction. Its k-mesh is 2×2 shifted for structures and 3×3 shifted for energies, which are extrapolated from a Gaussian smearing of 0.2 eV. Each energy had a search for lower electronic states. rev-vdW-DF2's also tested for a magnet, and the other methods have spin only where it found one. Each layer is the lowest that was found with every copy whole and touching the slab, and with no atom of the slab over about 1.8 Å from its site. It has to repeat with the cell, so an order that doesn't fit is missed. Copies may not come within bonding distance, of about 1.25 single bonds, except by metal, Si or B atoms, or as bare P. Nothing here tests a layer against breaking up, or against a compound of the film.", "known_errors": ["Against 9 binding energies of H, O and small molecules on Ru, Rh and Ir, derived from measurements, the mean absolute error was 0.33 eV (29% of the mean size) in rev-vdW-DF2, 0.49 (43%) in r²SCAN+rVV10, 0.33 (29%) in optB88-vdW and 0.29 (25%) in RPBE. In rev-vdW-DF2, all of them were too strong. RPBE's error is mostly that of NH₃ and two alkanes, which it binds too weakly or not at all. In rev-vdW-DF2, 7 differences between them of over 0.2 eV (0.61 on average) were 25% off, and 100% had the right sign. So rev-vdW-DF2 missed our pass mark (0.2 eV and 25%, with differences under 50% off and 85% right in sign). Trends between faces are barely tested. No measured case had a halogen, a precursor or a large ligand, or was on Mo or a compound.", "Against the 7 densest layers seen in vacuum on Ru and Rh, the mean absolute error was 0.10 of a layer (17% of the mean size) in rev-vdW-DF2, 0.14 (23%) in r²SCAN+rVV10, 0.10 (17%) in optB88-vdW and 0.08 (14%) in RPBE. Ours end where one more molecule binds by under 30 kT, partly at assumed temperatures, and Cl's and Br's were 56% and 31% too dense in rev-vdW-DF2, though slow sticking may limit the measured ones. Against 2 measured falls of binding with coverage on Ru, the mean absolute error was 0.18 eV (41% of the mean size) in rev-vdW-DF2, 0.15 (34%) in r²SCAN+rVV10, 0.18 (40%) in optB88-vdW and 0.07 (16%) in RPBE. So rev-vdW-DF2 met our pass mark (20% in the layers, and 0.2 eV and 50% in the falls). No measured case was of a large ligand, or on Mo or a compound.", "For 42 random fragments and faces, a search twice as long from another seed differed by 0.010 eV a copy on average over 216 counts (4% of their mean change with coverage), and 0.24 at worst, where no atom of the slab had moved by over 0.8 Å. Where one had, it was 0.037 eV a copy on average over 69 counts (11% of their mean change with coverage), and 0.23 at worst.", "In 54 random cases with no spin in the narrower cells, VASP's r²SCAN+rVV10 gave the changes in a copy's mean energy with coverage within 0.011 eV of this program's on average (2.4% of their mean size), and 0.05 eV at worst."], "search": "At each count the learned potential PET-MAD began 64 to 112 relaxations, of ordered and random arrangements and of changes to the lowest. Another learned potential also ranked the lowest, with short anneals. DFT relaxed up to 5 of each count, and a lower one may exist.", "reaction": "CH4(g) + H2O(g) → CH3O* + 1.5 H2(g)", "how_to_read": "A further copy's energy is the mean for those added since the row before. Structures have z from the clean slab's highest atom, and leave out H. Distances between copies leave out H. Only the last listed copy vibrates, with everything else still, and it needn't be a typical one.", "clean_face_in_rev-vdW-DF2": {"sides_Å": [[11.86, 0.0], [-5.73, 10.39]], "repeats_of_its_smallest_cell": 5, "work_function_eV": 4.09, "highest_atoms_Å": "Cu -0.30 7.53 -1.24; Cu -3.82 9.61 -1.24; Cu 3.22 5.45 -1.24; Cu 6.74 3.37 -1.24; Cu 10.25 1.30 -1.24; Cu 7.70 0.99 -1.13; Cu 4.18 3.06 -1.13; Cu 5.49 9.30 -1.13; Cu -2.85 7.22 -1.13; Cu 0.66 5.14 -1.13; Al -1.62 9.31 -0.19; Al 0.59 1.00 -0.19; Al 1.90 7.24 -0.19; Al 5.42 5.16 -0.19; Al 8.94 3.08 -0.19; Cu 0.84 9.46 -0.05; Cu 3.05 1.15 -0.05; Cu 4.36 7.38 -0.05; Cu 7.88 5.30 -0.05; Cu -0.47 3.23 -0.05; Al 5.52 1.32 0.00; Al 2.00 3.39 0.00; Al 3.31 9.63 0.00; Al 6.83 7.55 0.00; Al -1.51 5.47 0.00"}, "layers": [{"copies": 1, "per_nm²": 0.8, "each_further_copy_eV": {"rev-vdW-DF2": -0.4, "r²SCAN+rVV10": -0.27, "optB88-vdW": -0.58, "RPBE": 0.24, "range": "0.82 eV, 220% of their mean size (0.31 eV without RPBE)", "signs": "differ, but only by RPBE's"}, "in_rev-vdW-DF2": {"copies_by_their_bonds": {"O to 2 Al": 1}, "bonds_to_the_slab_Å": {"O–Al": "1.95 to 1.96"}, "mean_bader_charge_e": -0.93, "work_function_eV": 3.81, "largest_move_of_a_slab_atom_Å": 0.51, "the_last_copy's_wavenumbers_cm-1": "90 113 132 216 290 331 973 1123 1150 1411 1433 1442 2891 2973 3008", "structure_Å": "C 11.08 -0.44 2.67; O 10.78 0.14 1.38"}}, {"copies": 5, "per_nm²": 4.1, "mean_of_all_copies_eV": {"rev-vdW-DF2": -0.38, "r²SCAN+rVV10": -0.28, "optB88-vdW": -0.56, "RPBE": 0.3}, "in_rev-vdW-DF2": {"copies_by_their_bonds": {"O to 2 Al": 4, "O to 1 Al": 1}, "bonds_to_the_slab_Å": {"O–Al": "1.75 to 1.99"}, "to_the_nearest_other_copy_Å": "2.70 to 2.99", "mean_bader_charge_e": -0.92, "work_function_eV": 3.33, "largest_move_of_a_slab_atom_Å": 1.12, "the_last_copy_is_bonded": "O to 2 Al", "the_last_copy's_wavenumbers_cm-1": "99 126 144 246 284 377 996 1119 1154 1410 1427 1437 2857 2952 2993", "structure_Å": "C 3.21 3.81 2.86; O 3.28 4.20 1.48; C 11.42 -0.48 2.58; O 12.34 -0.51 1.49; C -0.20 5.80 2.76; O -1.31 6.02 1.92; C -2.70 8.58 2.84; O -2.92 8.49 1.43; C 6.62 2.81 2.47; O 5.60 2.79 1.46"}}, {"copies": 7, "per_nm²": 5.7, "mean_of_all_copies_eV": {"rev-vdW-DF2": -0.32, "r²SCAN+rVV10": -0.25, "optB88-vdW": -0.51, "RPBE": 0.38}, "in_rev-vdW-DF2": {"copies_by_their_bonds": {"O to 2 Al": 4, "O to 1 Al": 3}, "bonds_to_the_slab_Å": {"O–Al": "1.75 to 2.02"}, "to_the_nearest_other_copy_Å": "2.71 to 3.11", "mean_bader_charge_e": -0.89, "work_function_eV": 3.25, "largest_move_of_a_slab_atom_Å": 1.59, "the_last_copy_is_bonded": "O to 1 Al", "the_last_copy's_wavenumbers_cm-1": "80 87 122 154 213 477 1061 1136 1152 1418 1427 1445 2835 2896 2923", "structure_Å": "C -2.22 8.98 2.96; O -2.62 8.84 1.59; C 6.60 2.78 2.44; O 5.57 2.73 1.45; C 3.08 3.97 2.84; O 3.24 4.10 1.42; C 5.70 10.18 2.63; O 6.72 10.19 1.61; C 1.42 7.52 2.96; O 1.79 6.65 1.92; C 6.96 6.67 2.78; O 6.82 7.21 1.47; C -1.18 5.06 2.98; O -1.57 5.94 1.95"}}, {"copies": 10, "per_nm²": 8.1, "mean_of_all_copies_eV": {"rev-vdW-DF2": -0.19, "r²SCAN+rVV10": -0.14, "optB88-vdW": -0.38, "RPBE": 0.63}, "in_rev-vdW-DF2": {"copies_by_their_bonds": {"O to 2 Al": 8, "O to 1 Al": 2}, "bonds_to_the_slab_Å": {"O–Al": "1.75 to 2.00"}, "to_the_nearest_other_copy_Å": "2.57 to 3.00", "mean_bader_charge_e": -0.91, "work_function_eV": 2.76, "largest_move_of_a_slab_atom_Å": 1.38, "the_last_copy_is_bonded": "O to 2 Al", "the_last_copy's_wavenumbers_cm-1": "157 232 234 286 304 425 991 1126 1154 1414 1441 1459 2929 3001 3042", "structure_Å": "C 0.39 9.65 2.55; O -0.47 10.08 1.48; C 1.65 2.16 2.54; O 1.23 2.25 1.16; C 3.56 8.80 2.95; O 3.63 9.97 2.18; C 6.89 6.06 2.25; O 6.54 6.91 1.14; C 6.47 9.80 3.07; O 6.80 9.86 1.67; C 6.00 2.36 3.00; O 6.35 2.28 1.61; C 3.44 5.06 2.21; O 2.28 4.92 1.38; C 10.05 2.81 2.91; O 8.74 2.77 2.43; C -0.01 5.86 2.94; O -0.01 6.41 1.61; C -2.50 8.48 3.03; O -2.72 8.31 1.62"}}, {"copies": 11, "per_nm²": 8.9, "mean_of_all_copies_eV": {"rev-vdW-DF2": -0.12, "r²SCAN+rVV10": -0.1, "optB88-vdW": -0.31, "RPBE": 0.75}, "in_rev-vdW-DF2": {"copies_by_their_bonds": {"O to 2 Al": 6, "O to 1 Al": 3, "O to 1 Al and 1 Cu": 2}, "bonds_to_the_slab_Å": {"O–Al": "1.76 to 1.97", "O–Cu": "2.02 to 2.12"}, "to_the_nearest_other_copy_Å": "2.62 to 3.13", "mean_bader_charge_e": -0.88, "work_function_eV": 2.79, "largest_move_of_a_slab_atom_Å": 1.62, "the_last_copy_is_bonded": "O to 1 Al and 1 Cu", "the_last_copy's_wavenumbers_cm-1": "161 164 232 291 319 414 1062 1126 1166 1418 1454 1457 2906 2974 3026", "structure_Å": "C -1.99 7.96 3.04; O -1.91 7.75 1.62; C 11.21 0.03 3.05; O 10.86 0.20 1.66; C 7.00 6.81 2.85; O 6.95 7.89 1.95; C 2.45 3.33 3.25; O 2.59 4.13 2.10; C 3.72 0.49 2.10; O 4.59 0.08 1.00; C -0.69 3.86 2.40; O -1.59 4.56 1.50; C 5.83 3.55 2.31; O 5.80 2.24 1.86; C 1.52 9.93 2.80; O 2.24 9.89 1.57; C 0.70 6.38 3.19; O 0.43 6.44 1.78; C 8.62 2.51 3.05; O 8.87 2.23 1.67; C 3.66 7.30 2.69; O 3.12 7.26 1.39"}}, {"copies": 12, "per_nm²": 9.7, "mean_of_all_copies_eV": {"rev-vdW-DF2": 0.05, "r²SCAN+rVV10": 0.07, "optB88-vdW": -0.15, "RPBE": 0.95}, "in_rev-vdW-DF2": {"copies_by_their_bonds": {"O to 2 Al": 6, "O to 1 Al": 4, "O to 1 Al and 1 Cu": 2}, "bonds_to_the_slab_Å": {"O–Al": "1.74 to 1.96", "O–Cu": "1.98 to 2.08"}, "to_the_nearest_other_copy_Å": "2.58 to 2.90", "mean_bader_charge_e": -0.88, "work_function_eV": 3.06, "largest_move_of_a_slab_atom_Å": 1.56, "the_last_copy_is_bonded": "O to 2 Al", "the_last_copy's_wavenumbers_cm-1": "195 229 284 299 337 486 1002 1123 1162 1411 1443 1462 2945 3005 3038", "structure_Å": "C -0.86 3.81 2.22; O -1.77 4.28 1.20; C 5.48 3.41 2.21; O 5.55 2.09 1.78; C 2.67 9.30 2.87; O 2.52 9.70 1.50; C 11.17 0.49 3.13; O 11.00 0.35 1.71; C 5.27 -0.49 2.43; O 4.73 -0.31 1.08; C 6.46 7.15 3.45; O 6.08 7.75 2.25; C -2.14 6.74 2.71; O -1.56 7.09 1.45; C 2.49 3.00 3.19; O 2.23 3.85 2.11; C 3.69 6.31 2.56; O 3.12 6.90 1.39; C -3.63 9.68 2.49; O -3.51 8.78 1.40; C 0.92 6.35 3.94; O 0.71 6.65 2.59; C 8.26 2.44 2.95; O 8.74 2.07 1.65"}}], "denser_layers": "With 13 copies DFT's relaxations left no such layer: one of the slab's atoms left its site (4 starts). So the last row is where the search ended, and a real layer may saturate before or after it.", "lower_structures": ["In rev-vdW-DF2, with 10 in the cell, a start in which one of the slab's atoms left its site ended 0.17 eV a cell lower, so that layer is at best metastable."], "doubts": ["Some of these results are doubtful; see the notes after them."], "notes_on_the_results": {"doubts": ["With 5, 7, 10, 11, 12 in the cell, atoms of the slab move by up to 1.6 Å, which the listed structures don't show. So those energies include a lifting of atoms or a rebuilding of the face, which wasn't searched for itself. They can lie several eV a cell above the lowest, so no further copy's energy is listed between such a row and the next."]}, "run_times": ["a search for a fragment's layers with the learned potential PET-MAD (190 atoms): 10,661 s on 16 vCPUs (Intel Xeon).", "anneals by molecular dynamics, and relaxations with a learned potential, and not DFT, 7 runs (120 to 180 atoms): 64 to 185 s each on one shared H100.", "relaxations with a learned potential, and not DFT, 7 runs (120 to 180 atoms): 1 to 8 s each on one shared H100.", "rev-vdW-DF2 relaxation of a slab in our DFT code, 31 runs (115 to 180 atoms): 109 to 1,540 s each on 16 vCPUs (AMD EPYC, Intel Xeon).", "rev-vdW-DF2 single point on a slab in our DFT code, with a search for lower electronic states, 8 runs (115 to 175 atoms): 36 to 1,750 s each on 16 vCPUs (AMD EPYC, Intel Xeon).", "r²SCAN+rVV10 single point on a slab in our DFT code, with a search for lower electronic states, 7 runs (115 to 175 atoms): 228 to 802 s each on 16 vCPUs (AMD EPYC, Intel Xeon).", "optB88-vdW single point on a slab in our DFT code, with a search for lower electronic states, 7 runs (115 to 175 atoms): 77 to 178 s each on 16 vCPUs (AMD EPYC, Intel Xeon).", "RPBE single point on a slab in our DFT code, with a search for lower electronic states, 7 runs (115 to 175 atoms): 58 to 117 s each on 16 vCPUs (AMD EPYC, Intel Xeon).", "rev-vdW-DF2 force constants of an adsorbate by finite differences in our DFT code, 6 runs (120 to 175 atoms): 862 to 2,213 s each on 16 vCPUs (AMD EPYC, Intel Xeon)."]}